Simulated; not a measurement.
{"material": "amorphous Ti₆₄Si₃₆ oxide", "nominal_atomic_percent": {"O": 66.67, "Si": 12.0, "Ti": 21.33}, "how_its_cells_were_made": "The learned potential PET-MAD-S 1.6 cooled 6 melts of about 100 atoms (starting temperature 3400 to 3900 K) at 76 to 87 K/ps, with its pressure corrected to DFT's, to 45% of their starting temperature, and then to 300 K in a few ps. VASP, in r²SCAN+rVV10 without spin, then relaxed each glass's atoms and volume at 0 K. Springs kept the hot anions from pairing. So fast a quench leaves more disorder than a real glass has, and the composition may really crystallise or unmix.", "cell": "Number 1 of 6. One cell's values scatter about the glass's.", "atoms_in_the_cell": {"O": 66, "Si": 12, "Ti": 21}, "structure": {"method": "A learned potential's quench, last relaxed in r²SCAN+rVV10 by our DFT code.", "cubic_cell_side_angstrom": 10.684, "positions_angstrom": {"O": [[0.47, 5.01, 10.43], [0.52, 2.12, 10.08], [1.17, 5.95, 2.33], [2.3, 8.21, 3.4], [2.68, 0.95, 0.17], [3.18, 5.29, 9.68], [2.52, 7.63, 0.88], [2.3, 5.18, 4.85], [5.29, 3.38, 3.8], [0.17, 8.26, 1.68], [2.01, 0.49, 8.47], [1.42, 0.59, 2.53], [10.21, 5.41, 7.12], [2.71, 2.81, 3.5], [4.41, 1.25, 2.11], [7.67, 9.87, 4.69], [0.0, 3.7, 2.72], [6.65, 7.62, 6.57], [10.67, 0.83, 6.74], [4.43, 9.45, 1.15], [6.83, 0.87, 7.62], [4.85, 7.09, 0.01], [8.21, 7.39, 4.26], [8.91, 9.85, 6.9], [1.94, 6.51, 7.2], [1.91, 3.39, 8.19], [8.3, 2.4, 5.98], [0.46, 10.15, 10.49], [0.12, 9.73, 4.39], [7.81, 2.92, 3.54], [8.92, 0.86, 9.22], [9.7, 10.54, 2.03], [5.2, 9.08, 4.12], [9.66, 3.01, 7.99], [6.68, 8.66, 8.9], [6.56, 10.44, 2.3], [0.88, 8.87, 7.94], [6.7, 4.39, 6.03], [4.06, 4.91, 6.81], [4.95, 2.44, 6.13], [7.33, 2.95, 9.49], [4.83, 6.95, 8.11], [0.01, 3.42, 5.65], [2.31, 3.49, 1.09], [4.54, 2.43, 8.77], [8.88, 4.94, 4.78], [2.53, 2.2, 6.07], [7.64, 6.26, 10.63], [10.06, 1.41, 4.03], [6.57, 5.63, 3.38], [8.75, 8.97, 0.25], [8.98, 5.83, 2.29], [5.9, 0.98, 4.51], [3.4, 0.18, 4.46], [5.87, 0.61, 10.58], [3.82, 7.25, 5.5], [9.59, 7.36, 8.87], [10.07, 7.89, 6.09], [4.56, 9.44, 7.22], [8.93, 3.82, 0.44], [6.01, 4.2, 1.27], [3.98, 5.26, 2.63], [3.31, 8.86, 9.48], [7.87, 5.43, 7.92], [5.75, 4.98, 9.18], [2.17, 9.46, 6.05]], "Si": [[5.63, 8.37, 7.71], [3.79, 8.32, 0.24], [6.32, 10.21, 3.88], [5.48, 4.61, 2.76], [2.99, 6.0, 6.09], [4.56, 6.05, 9.5], [8.14, 5.91, 3.68], [1.54, 7.55, 2.14], [5.31, 0.12, 1.32], [1.37, 0.7, 9.96], [10.13, 9.48, 0.89], [0.03, 0.18, 3.25]], "Ti": [[3.44, 8.89, 4.67], [0.25, 9.67, 6.23], [10.24, 4.88, 1.45], [0.87, 2.46, 6.86], [3.7, 3.12, 7.3], [6.24, 5.59, 7.25], [8.66, 0.92, 7.35], [9.55, 3.08, 4.11], [1.87, 4.03, 10.05], [8.12, 7.8, 9.75], [3.95, 1.8, 4.59], [2.66, 9.53, 7.92], [7.16, 4.54, 10.6], [9.36, 2.52, 9.7], [8.18, 8.46, 5.68], [6.11, 1.61, 9.1], [2.37, 4.61, 3.13], [8.88, 4.36, 6.69], [0.17, 7.06, 7.55], [6.69, 2.66, 4.96], [2.65, 1.73, 1.82]]}}, "density": {"method": "The volume that VASP's r²SCAN+rVV10 gave after the learned potential's quench.", "known_error": "It was 4% from the measured density (root mean square) in 45 oxide glasses and dense films.", "g_per_cm3": 3.27}, "thermal_conductivity": {"method": "Calculated by the harmonic theory of Allen and Feldman, in r²SCAN+rVV10 without spin, by our plane-wave PAW DFT code. That relaxed the cell's atoms again at its volume, to 0.003 eV/Å, and found its force constants by perturbation theory, at 500 eV and Γ. They were interpolated to 4×4×4 wavevectors, with the long-ranged forces of the Born charges. A mode's diffusivity sums its couplings to the others by the heat flux, and we gave that sum's delta function a Gaussian's standard deviation of 1.3 meV, which is four spacings of the lower half of the modes. The modes have Bose–Einstein statistics, and the structure is frozen at every temperature. Anharmonicity, the long free paths of sound waves, any electrons' heat and a film's interfaces are left out.", "known_error": "It usually reads low, and it failed its check on films. For about 55 bulk oxide glasses at room temperature, it gave a median 0.8 of the measured value, and 0.65 to 1.1 for eight in ten. About a quarter of those were measured as diffusivities, which we multiplied by our own heat capacities. For 19 oxide and nitride films the median was 0.8 too, but that range was 0.5 to 1.6, and it predicted the changes between one laboratory's films no better than assuming none. In–Zn and In–Ga–Zn oxides read 0.45 to 0.75, and no oxide of Hf or Zr could be checked. Other temperatures are nearly unchecked, and the cold values can be much lower still, as Si₃N₄'s was at 100 K.", "at_300_k_w_per_m_k": 1.06, "along_x_y_and_z_at_300_k_w_per_m_k": [1.06, 1.0, 1.11], "by_temperature_w_per_m_k": {"100 K": 0.503, "150 K": 0.716, "200 K": 0.867, "250 K": 0.977, "300 K": 1.06, "400 K": 1.17, "500 K": 1.23, "600 K": 1.27}}, "dielectric_response": {"method": "Perturbation theory in r²SCAN+rVV10 by our DFT code, on a shifted 2×2×2 mesh, with the ions' part from the harmonic modes at Γ. One soft mode can dominate that part in a cell.", "known_error": "These weren't themselves checked against measurements. In 356 oxide cells both constants were a median 2% above those of a method in VASP, whose static constant erred by about 25% against measured oxides. That one was 1.6 to 1.8 times too high for five of nine films with much La or Zr, and only 0.4 to 0.6 of the four highest measured constants, those of Nb₂O₅, SrTa₂O₆, LaLuO₃ and a bismuth borate.", "electronic_dielectric_constant": 3.98, "static_dielectric_constant": 14.0, "mean_born_charges_e": {"O": -2.22, "Si": 3.97, "Ti": 4.72}}, "run_times": ["r²SCAN+rVV10 relaxation, perturbation theory with a field and Allen–Feldman sums in our DFT code (99 atoms): 448 s on 16 vCPUs (AMD EPYC)."]}